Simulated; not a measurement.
{"formula": "MgCrB4", "space_group": "P6/mmm", "property": "plasma frequency and Fermi velocity", "method": {"name": "r²SCAN", "program": "The DFT code and BoltzTraP2 26.3.1", "known_error": "In our tests on 28 metals, its plasma frequencies missed the measured ones by 13% in the median and were mostly too high, most of all in the magnets Fe and FeSn, at 1.7 and 2.6 times the measured."}, "notes": ["BoltzTraP2 interpolated the bands from 903 irreducible k-points. The sums over the Fermi surface are at 300 K, without spin–orbit coupling, averaged over magnetic domains. The plasma frequency is Drude's, unscreened. All electrons are taken to have one mean free path λ, which isn't calculated. Correlations that make electrons heavier are left out.", "These are the figures of the magnetic order that is given, and can change much with that order.", "The remaining notes are on the crystal's structure and ground state.", "r²SCAN puts the magnetic metals Cr, Fe and Co too low in energy beside many of their compounds, so one that has been made can seem unstable, most of all where that element is among its competing phases.", "r²SCAN can give a metal moments that are too large, or that the real one lacks, and can choose the wrong order."], "caution": "The crystal's structure or ground state is in some doubt; see the notes after the results.", "structure": {"cell": {"a": 3.007, "c": 6.688}, "sites": [["Mg", "1a", 0, 0, 0], ["Cr", "1b", 0, 0, 0.5], ["B", "4h", "1/3", "2/3", 0.2686]], "relaxed_in": "r²SCAN", "starting_structure": "a calculated one from the Open Quantum Materials Database"}, "values": {"plasma_frequency_eV": 3.35, "rms_fermi_velocity_1e5_m_per_s": 3.73, "resistivity_times_mean_free_path_1e-16_ohm_m2": 16.9, "lowest_plasma_frequency_eV": 1.19, "highest_plasma_frequency_eV": 4.02, "resistivity_times_mean_free_path_along_best_axis_1e-16_ohm_m2": 11.8, "resistivity_times_mean_free_path_along_worst_axis_1e-16_ohm_m2": 125}, "ground_state": {"method": "r²SCAN", "program": "dft", "energy_above_hull_meV_per_atom": 16, "magnetic_order": "antiferromagnetic"}, "notes_on_the_results": {"notes": ["The plasma frequency is 4.02 eV in the ab plane and 1.19 along c, with a root mean square of 3.35. On their own k-mesh, these sums have 0.27 states per eV and atom at the Fermi level.", "The resistivity times λ is 11.8 × 10⁻¹⁶ Ω m² in the ab plane and 125 along c, with a harmonic mean of 16.9.", "The remaining notes are on the crystal's structure and ground state.", "The crystal lies 16 meV per atom above another structure of this formula, one from OQMD in space group Pbam.", "In its magnetic order, a distortion strains the crystal by up to 0.6%, which is averaged out in the structure that is given."]}, "run_times": {"this_property": ["r²SCAN single point with band energies, 5 runs (12 atoms, 960 k-points, spin-polarised): from 16 s to 20 s (both of those: bands at 320 k-points) on 16 vCPUs (AMD EPYC), summing to 90 s.", "BoltzTraP2, band interpolation and Boltzmann transport, 3 runs (12 atoms, 8 bands): from 4 s (142 irreducible k-points) to 6 s (903 irreducible k-points) on 4 vCPUs (Intel Xeon), summing to 14 s.", "Together these used 25 vCPU-minutes."]}}